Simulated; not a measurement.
{"property": "core-level binding energies and their shifts (XPS)", "surface": "bare Ru(0001)", "species": "thiophene (thiophene), adsorbed whole. Its S is bonded to 1 Ru of the surface; 4 of its C are each bonded to 1 Ru of the surface.", "structure_from": "r²SCAN+rVV10 in our DFT code relaxed it, after a search with a learned potential. It's the lowest structure found in which the adsorbate stays whole, but the search also met a lower product of a reaction. In that functional it lies at -2.95 eV from the clean slab and the free adsorbate.", "series": ["Core levels after adsorption of aromatic rings on bare Ru(0001), changing the ring", "Core levels after adsorption of thiophene on the close-packed faces of bare metals, changing the metal", "Core levels after adsorption of thiophene on the metals, nitrides and oxides that meet in selective deposition, changing the surface", "Core levels after adsorption of thiophene on Ru(0001), changing how the surface is ended"], "slab": "The slab was cut from the bulk crystal, with 4 atomic layers. The lowest 2 are held at the bulk's places. Here its cell has 64 Ru, 4 C, S and 4 H in all, on 1.01 nm², which makes 0.99 of the added species per nm².", "definition": "A binding energy is the energy that takes one electron out of that atom's core shell, with the other electrons relaxed and the nuclei held, as in the main line of an X-ray photoelectron spectrum (XPS). It counts from the Fermi level. For a shift from a gas, the clean face's work function is added. A shift is this line less the other, so that a positive one is a higher binding energy. Its initial-state part is the change in the depth of the shell's Kohn–Sham level without a hole, and its final-state part is the rest, which is negative where the hole is better screened. Satellites, multiplets and vibrations are left out.", "method": "Plane-wave PAW DFT in VASP 6.6.1, in r²SCAN, RPBE and PBEsol, all on that one structure, with a cutoff of 450 eV, real-space projectors, Gaussian smearing of 0.15 eV, a shifted 3×3 mesh, and the Coulomb kernel cut off across the vacuum. The PAW files are Ru, C, S_GW and H. Each energy is the difference of two self-consistent total energies, with and without the hole (ΔSCF). The hole is spherical and has no spin, and the rest of the core is frozen. The runs have no spin. The electron goes to the Fermi level. Our own classical correction, for a charge and its mirror image with the calculated dipole, takes out the repulsion of the hole's periodic images. Charges are Bader's, from critic2, and count the hole's own. They're only a rough guide to a shift, since a hole makes its atom's basin swell, and the border between two atoms of one element moves easily. So a species' gain of Bader electrons overstates what the hole draws from the slab, most of all where its atom is bonded to the surface. A bond here is a distance within about 0.4 Å of the sum of two covalent radii.", "scale": "The calculation gives only differences, so each functional is made to match one measured line of each element, which no shift depends on: S 2p3/2 at 170.2 eV in H2S gas (as given by Jolly, 1980); C 1s at 290.84 eV in CH4 gas (as given by Wang and Chong, 2025); Ru 3d5/2 at 280 eV from the Fermi level in ruthenium (as given by the X-Ray Data Booklet).", "known_errors": "Our lab check was on faces of metals, clean and with atoms or small molecules. r²SCAN missed 19 measured shifts of the substrate's own top atoms by 0.07 eV on average, or 20% of their mean size (RPBE by 0.06 eV and PBEsol by 0.06 eV), and by 0.1 at most, and had the right sign in 15 of the 15 of 0.2 eV or more. It missed 34 binding energies by 0.20 eV on average, or 0.05% (RPBE by 0.26 eV and PBEsol by 0.27 eV), and by 0.7 at most. In a change of those from one species or surface to another it missed by 0.29 eV, or 23% of the changes' mean size. That met our own marks. It had no case like this one, with such a species on this sort of substrate, so these values' errors may be larger. On the molecules by which we chose the PAW files, r²SCAN's shifts differed on average from those of all-electron PySCF, whose whole core relaxes, by 0.29 eV for S (6%; 6 molecules; 0.05 eV in the final-state part alone), 0.05 eV for C (1%; 10 molecules; 0.03 eV in the final-state part alone) and 0.34 eV for Ru (5%; 3 molecules; 0.07 eV in the final-state part alone). In tests on Al, Cu or Ru, a line moved by 0.02 eV on average and 0.07 at most with the holes twice as far apart, at the same coverage (6 holes, in PBEsol); by 0.01 eV on average and 0.02 at most with a finer k-mesh (6 holes, in PBEsol); by 0.04 eV on average and 0.14 at most with a cutoff of 600 eV and exact projectors (6 holes, in r²SCAN). At the top of a tall species the holes' distance moved one by 0.11 eV. No thicker slab of a metal was tested. No shift of a surface species from a free molecule was checked against measurements, and such a one also has the error of the face's vacuum level. The lines are for this coverage, and include the field of the species in the other cells. In three PBEsol tests outside metals, a quarter of the coverage moved a line by 0.14 to 0.37 eV, or 14 to 27% of the species' change to the vacuum level. A line also depends on its structure: bonds 0.02 Å shorter moved one molecule's Hf 4f by 0.22 eV.", "substrate": {"about": "Its own lines are of a hole in a supercell of 96 atoms of the bulk crystal, at the slab's calculated lattice. The scales' crystals have lattices of their own, so even a pure metal's line can differ a little from the one that sets its scale.", "binding_energy_eV": {"Ru 3d5/2": {"r²SCAN": 279.99, "RPBE": 280.0, "PBEsol": 279.99}}, "clean_face's_work_function_eV": {"r²SCAN": 5.05, "RPBE": 4.87, "PBEsol": 5.17}, "work_function_with_the_species_in_r²SCAN_eV": 4.16}, "lines": [{"line": "S 2p3/2", "atom": "S1", "which_is": "S in thiophene, bonded to 2 C, and to Ru of the surface", "atoms_like_it_with_itself": 1, "bond_lengths_ang": {"C": [1.8, 1.81], "surface Ru": [2.35]}, "height_over_the_clean_face's_outermost_heavy_atom_ang": 2.3, "binding_energy_eV": {"r²SCAN": 163.39, "RPBE": 163.42, "PBEsol": 163.44}, "shifts": [{"from": "free thiophene's S bonded to 2 C", "eV": {"r²SCAN": -1.4, "RPBE": -1.5, "PBEsol": -1.28}, "initial-state_part_in_r²SCAN_eV": 1.66, "final-state_part_in_r²SCAN_eV": -3.06}], "in_r²SCAN": {"bader_charge_without_and_with_the_hole_e": [0.1, -0.08], "species'_gain_of_bader_electrons_with_the_hole": 0.84, "correction_for_the_hole's_images_already_included_eV": -0.01}}, {"line": "C 1s", "atom": "C2", "which_is": "C in thiophene, bonded to H and 2 C, and to Ru of the surface", "atoms_like_it_with_itself": 2, "bond_lengths_ang": {"H": [1.08], "C": [1.43, 1.46], "surface Ru": [2.25]}, "height_over_the_clean_face's_outermost_heavy_atom_ang": 2.2, "binding_energy_eV": {"r²SCAN": 284.4, "RPBE": 284.41, "PBEsol": 284.5}, "shifts": [{"from": "free thiophene's C bonded to H and 2 C", "eV": {"r²SCAN": -1.0, "RPBE": -1.07, "PBEsol": -0.84}, "initial-state_part_in_r²SCAN_eV": 2.04, "final-state_part_in_r²SCAN_eV": -3.04}], "in_r²SCAN": {"bader_charge_without_and_with_the_hole_e": [-0.1, -1.19], "species'_gain_of_bader_electrons_with_the_hole": 0.85, "correction_for_the_hole's_images_already_included_eV": -0.01}}, {"line": "C 1s", "atom": "C3", "which_is": "C in thiophene, bonded to H, C and S, and to Ru of the surface", "atoms_like_it_with_itself": 2, "bond_lengths_ang": {"H": [1.08], "C": [1.43], "S": [1.81], "surface Ru": [2.14]}, "height_over_the_clean_face's_outermost_heavy_atom_ang": 2.2, "binding_energy_eV": {"r²SCAN": 284.45, "RPBE": 284.47, "PBEsol": 284.57}, "shifts": [{"from": "free thiophene's C bonded to H, C and S", "eV": {"r²SCAN": -1.22, "RPBE": -1.3, "PBEsol": -1.08}, "initial-state_part_in_r²SCAN_eV": 1.7, "final-state_part_in_r²SCAN_eV": -2.92}], "in_r²SCAN": {"bader_charge_without_and_with_the_hole_e": [-0.27, -1.15], "species'_gain_of_bader_electrons_with_the_hole": 0.87, "correction_for_the_hole's_images_already_included_eV": -0.01}}, {"line": "Ru 3d5/2", "atom": "Ru4", "which_is": "surface Ru bonded to 9 Ru, and to 2 C of the species", "atoms_like_it_with_itself": 2, "bond_lengths_ang": {"Ru": "2.67 to 2.75", "species C": [2.14, 2.26]}, "height_over_the_clean_face's_outermost_heavy_atom_ang": 0.1, "binding_energy_eV": {"r²SCAN": 279.71, "RPBE": 279.74, "PBEsol": 279.74}, "shifts": [{"from": "the substrate's own line", "eV": {"r²SCAN": -0.29, "RPBE": -0.26, "PBEsol": -0.25}, "initial-state_part_in_r²SCAN_eV": -0.33, "final-state_part_in_r²SCAN_eV": 0.04}], "in_r²SCAN": {"bader_charge_without_and_with_the_hole_e": [0.09, -0.21], "correction_for_the_hole's_images_already_included_eV": 0.0}}, {"line": "Ru 3d5/2", "atom": "Ru5", "which_is": "surface Ru bonded to 9 Ru, and to S of the species", "atoms_like_it_with_itself": 1, "bond_lengths_ang": {"Ru": "2.60 to 2.73", "species S": [2.35]}, "height_over_the_clean_face's_outermost_heavy_atom_ang": 0.0, "binding_energy_eV": {"r²SCAN": 279.7, "RPBE": 279.72, "PBEsol": 279.73}, "shifts": [{"from": "the substrate's own line", "eV": {"r²SCAN": -0.3, "RPBE": -0.28, "PBEsol": -0.27}, "initial-state_part_in_r²SCAN_eV": -0.31, "final-state_part_in_r²SCAN_eV": 0.01}], "in_r²SCAN": {"bader_charge_without_and_with_the_hole_e": [0.04, -0.25], "correction_for_the_hole's_images_already_included_eV": 0.0}}], "agreement_of_the_functionals": {"shifts_whose_sign_they_agree_on": 5, "shifts_whose_sign_they_disagree_on": 0, "their_mean_span": "0.15 eV, or 17% of the shifts' mean size"}, "clean_face's_top_atoms'_binding_energies_in_r²SCAN_eV": ["Ru bonded to 9 Ru, 0.0 Å deep: 279.65", "Ru bonded to 12 Ru, 2.0 Å deep: 280.16"], "structure": {"about": "In Å, with z along the outward normal. The atoms with lines are numbered, and the rest of the species and the slab's nearest atoms follow.", "cell_ang": [[10.788, 0.0, 0.0], [-5.394, 9.343, 0.0], [0.0, 0.0, 19.0]], "atoms": ["S1 0.00 0.00 0.00", "C2 -0.76 -2.56 -0.14", "C3 1.28 -1.26 -0.13", "Ru4 1.37 -1.85 -2.18", "Ru5 0.00 0.50 -2.30", "C 0.71 -2.57 -0.15", "C -1.31 -1.24 -0.13", "H -1.31 -3.40 0.26", "H 1.24 -3.43 0.25", "H 2.21 -1.03 0.38", "H -2.23 -0.98 0.37", "Ru -1.38 -1.85 -2.18", "Ru -1.35 1.26 -4.38", "Ru 1.35 1.26 -4.38", "Ru 0.00 -1.09 -4.37", "Ru 2.69 -1.08 -4.37", "Ru 4.06 -1.87 -2.33", "Ru 1.34 -3.42 -4.39", "Ru -1.37 2.84 -2.33", "Ru 2.73 0.50 -2.33", "Ru 1.35 2.84 -2.33", "Ru 2.71 -4.20 -2.34", "Ru -2.74 0.49 -2.33", "Ru -0.01 -4.20 -2.33", "Ru 2.67 5.14 -2.34", "Ru 6.71 -1.87 -2.33"]}, "run_times": ["the ground state of a slab in VASP, in PBEsol and then RPBE and then r²SCAN (73 atoms): 1,392 s on 16 vCPUs (AMD EPYC).", "a core hole of a slab in VASP, in PBEsol and then RPBE and then r²SCAN, 5 runs (73 atoms): 1,177 to 2,408 s each on 16 vCPUs (AMD EPYC, Intel Xeon)."]}